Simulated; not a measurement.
{"formula": "Cr2TeO6", "space_group": "P4_2/mnm", "property": "infrared spectrum", "method": {"name": "r²SCAN+U (U = 1 eV on Cr), from the harmonic vibrations at Γ and the Born charges, with those charges from Berry phases, and with the electronic permittivity in HSE06", "program": "dft", "known_error": "In our tests of r²SCAN on 200 measured infrared and Raman lines of 41 crystals, half of the frequencies were within 1.6% and nine in ten within 7%, soft ones worst, but no intensity was compared with a measurement; none of those tests was on a magnet."}, "notes": ["In our tests HSE06's electronic permittivity was 5% below the measured one in MnO, and 7 to 25% below PBEsol+U's in four oxides.", "By symmetry, the optical modes are 4A1g + 2B1g + 4B2g + 6Eg, seen in Raman spectra alone; 4A2u + 8Eu, seen in infrared spectra alone; and A1u + 2A2g + 5B1u + B2u, seen in neither.", "The lines are at their harmonic, transverse frequencies. Stability away from Γ wasn't calculated. Intensities are areas, averaged over directions and for a mole of the formula as it's written. A relative one has the largest as 100, and is null where symmetry forbids the line. Brackets give the direction of the field that is absorbed. Only the main shares of the kinetic energy are given. A line with no motion named may still stretch bonds.", "The values leave out spin–orbit coupling.", "The remaining notes are on the crystal's structure and ground state.", "In our tests on oxides, the gap in r²SCAN with a U missed measured ones by 0.5 eV on average, and was about as often too wide as too narrow.", "r²SCAN+U can choose the wrong magnetic order, or give one to a crystal that really has none."], "caution": "Some of these results are doubtful; see the notes after them.", "values": {"infrared_active_lines": 12, "strongest_line_cm-1": 528, "its_intensity_km_per_mol": 2527, "total_intensity_km_per_mol": 7378, "highest_polar_longitudinal_frequency_cm-1": 811, "lines": [{"frequency_cm-1": 127, "symmetry": "B1g", "relative_intensity": null, "raman_active": true, "kinetic_energy": "O 100%"}, {"frequency_cm-1": 140, "symmetry": "Eu (⊥ c)", "relative_intensity": 0, "raman_active": false, "kinetic_energy": "Te 68%, Cr 17%, O 16%"}, {"frequency_cm-1": 209, "symmetry": "Eg", "relative_intensity": null, "raman_active": true, "kinetic_energy": "Cr 81%, O 19%"}, {"frequency_cm-1": 214, "symmetry": "B1u", "relative_intensity": null, "raman_active": false, "kinetic_energy": "Te 64%, Cr 25%"}, {"frequency_cm-1": 226, "symmetry": "A2g", "relative_intensity": null, "raman_active": false, "kinetic_energy": "O 100%"}, {"frequency_cm-1": 272, "symmetry": "A1u", "relative_intensity": null, "raman_active": false, "kinetic_energy": "O 100%"}, {"frequency_cm-1": 275, "symmetry": "Eu (⊥ c)", "relative_intensity": 3, "raman_active": false, "kinetic_energy": "O 66%, Te 23%"}, {"frequency_cm-1": 288, "symmetry": "Eg", "relative_intensity": null, "raman_active": true, "kinetic_energy": "O 64%, Cr 36%"}, {"frequency_cm-1": 298, "symmetry": "B1u", "relative_intensity": null, "raman_active": false, "kinetic_energy": "Cr 58%, O 24%, Te 19%"}, {"frequency_cm-1": 315, "symmetry": "Eu (⊥ c)", "relative_intensity": 7, "raman_active": false, "kinetic_energy": "O 52%, Te 31%, Cr 18%"}, {"frequency_cm-1": 323, "symmetry": "Eu (⊥ c)", "relative_intensity": 18, "raman_active": false, "kinetic_energy": "O 55%, Cr 41%"}, {"frequency_cm-1": 326, "symmetry": "Eg", "relative_intensity": null, "raman_active": true, "kinetic_energy": "Cr 67%, O 33%"}, {"frequency_cm-1": 336, "symmetry": "B2g", "relative_intensity": null, "raman_active": true, "kinetic_energy": "Cr 76%, O 24%"}, {"frequency_cm-1": 343, "symmetry": "B2u", "relative_intensity": null, "raman_active": false, "kinetic_energy": "O 100%"}, {"frequency_cm-1": 368, "symmetry": "A2u (∥ c)", "relative_intensity": 0, "raman_active": false, "kinetic_energy": "Te 51%, Cr 42%"}, {"frequency_cm-1": 372, "symmetry": "Eu (⊥ c)", "relative_intensity": 32, "raman_active": false, "kinetic_energy": "Cr 67%, Te 21%"}, {"frequency_cm-1": 378, "symmetry": "A1g", "relative_intensity": null, "raman_active": true, "kinetic_energy": "Cr 100%"}, {"frequency_cm-1": 390, "symmetry": "B1g", "relative_intensity": null, "raman_active": true, "kinetic_energy": "O 100%"}, {"frequency_cm-1": 406, "symmetry": "A2g", "relative_intensity": null, "raman_active": false, "kinetic_energy": "O 100%"}, {"frequency_cm-1": 504, "symmetry": "Eg", "relative_intensity": null, "raman_active": true, "kinetic_energy": "O 88%", "motion": "stretches Cr–O"}, {"frequency_cm-1": 528, "symmetry": "A2u (∥ c)", "relative_intensity": 100, "raman_active": false, "kinetic_energy": "O 69%, Cr 25%", "motion": "stretches Cr–O"}, {"frequency_cm-1": 538, "symmetry": "Eg", "relative_intensity": null, "raman_active": true, "kinetic_energy": "O 98%", "motion": "stretches Cr–O"}, {"frequency_cm-1": 553, "symmetry": "Eu (⊥ c)", "relative_intensity": 21, "raman_active": false, "kinetic_energy": "O 91%", "motion": "stretches Cr–O"}, {"frequency_cm-1": 556, "symmetry": "B1u", "relative_intensity": null, "raman_active": false, "kinetic_energy": "O 92%", "motion": "stretches Cr–O"}, {"frequency_cm-1": 578, "symmetry": "A1g", "relative_intensity": null, "raman_active": true, "kinetic_energy": "O 100%", "motion": "stretches Cr–O"}, {"frequency_cm-1": 603, "symmetry": "A2u (∥ c)", "relative_intensity": 0, "raman_active": false, "kinetic_energy": "O 98%", "motion": "stretches Cr–O"}, {"frequency_cm-1": 609, "symmetry": "Eu (⊥ c)", "relative_intensity": 25, "raman_active": false, "kinetic_energy": "O 89%", "motion": "stretches Te–O and Cr–O"}, {"frequency_cm-1": 610, "symmetry": "Eg", "relative_intensity": null, "raman_active": true, "kinetic_energy": "O 98%", "motion": "stretches Te–O and Cr–O"}, {"frequency_cm-1": 659, "symmetry": "Eu (⊥ c)", "relative_intensity": 84, "raman_active": false, "kinetic_energy": "O 91%", "motion": "stretches Te–O and Cr–O"}, {"frequency_cm-1": 661, "symmetry": "B2g", "relative_intensity": null, "raman_active": true, "kinetic_energy": "O 90%", "motion": "stretches Te–O and Cr–O"}, {"frequency_cm-1": 672, "symmetry": "B1u", "relative_intensity": null, "raman_active": false, "kinetic_energy": "O 82%", "motion": "stretches Cr–O"}, {"frequency_cm-1": 680, "symmetry": "A1g", "relative_intensity": null, "raman_active": true, "kinetic_energy": "O 100%", "motion": "stretches Cr–O and Te–O"}, {"frequency_cm-1": 681, "symmetry": "B2g", "relative_intensity": null, "raman_active": true, "kinetic_energy": "O 86%", "motion": "stretches Cr–O"}, {"frequency_cm-1": 754, "symmetry": "A1g", "relative_intensity": null, "raman_active": true, "kinetic_energy": "O 100%", "motion": "stretches Cr–O and Te–O"}, {"frequency_cm-1": 761, "symmetry": "B1u", "relative_intensity": null, "raman_active": false, "kinetic_energy": "O 91%", "motion": "stretches Te–O and Cr–O"}, {"frequency_cm-1": 763, "symmetry": "A2u (∥ c)", "relative_intensity": 0, "raman_active": false, "kinetic_energy": "O 98%", "motion": "stretches Cr–O and Te–O"}, {"frequency_cm-1": 786, "symmetry": "B2g", "relative_intensity": null, "raman_active": true, "kinetic_energy": "O 100%", "motion": "stretches Cr–O and Te–O"}]}, "structure": {"cell": {"a": 4.561, "c": 9.028}, "sites": [["Cr", "4e", 0, 0, 0.335], ["Te", "2a", 0, 0, 0], ["O", "4f", 0.3001, 0.3001, 0], ["O", "8j", 0.3075, 0.3075, 0.3366]], "relaxed_in": "r²SCAN+U (U = 1 eV on Cr)", "starting_structure": "a measured one from the Crystallography Open Database"}, "ground_state": {"method": "r²SCAN+U", "program": "dft", "energy_above_hull_meV_per_atom": 0, "magnetic_order": "antiferromagnetic"}, "notes_on_the_results": {"notes": ["The second strongest line, at 659 cm⁻¹, is 84% as strong as the strongest, so a small error could make them change places.", "The Born charges, as means over directions and each element's atoms, are 3.38 for Cr, 5.67 for Te and −2.07 for O."]}, "run_times": {"this_property": ["r²SCAN+U finite-difference Γ-point phonons with their ground state (18 atoms, 72 k-points, spin-polarised): 5.0 min on 16 vCPUs (AMD EPYC).", "r²SCAN+U single point with Berry-phase polarisation, 13 runs (18 atoms, 196 k-points, spin-polarised): 50 s to 1.8 min each on 16 vCPUs (AMD EPYC), summing to 17 min.", "HSE06 single point (18 atoms, 32 k-points, spin-polarised): 54 s on 16 vCPUs (AMD EPYC).", "HSE06 DFPT permittivity and Born charges with their ground state (18 atoms, 32 k-points, spin-polarised): 8.0 min on 32 vCPUs (Intel Xeon).", "Together these used 10 vCPU-hours."]}}